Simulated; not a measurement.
{"formula": "Ba2ZnGeO", "space_group": "P2_1/m", "property": "band gap under pressure", "method": {"name": "r²SCAN+rVV10, from cells of slightly less and more volume with the shape and atoms relaxed, at 0 K", "program": "dft", "known_error": "In our tests of r²SCAN on nine mostly stiff crystals without moments, the gap's dE/d ln V was on average 1.0 eV from the measured one and its dE/dP 7 meV per GPa, though a soft crystal's error per GPa can be many times that."}, "notes": ["The remaining notes are on the crystal's structure and ground state.", "The gap of an oxide of Zn, Cd, In or tetravalent Sn in r²SCAN+rVV10 is often half the real one."], "caution": "Some of these results are doubtful; see the notes after them.", "values": {"gap_slope_with_pressure_meV_per_GPa": -2.7, "gap_slope_with_log_volume_eV": 0.13, "least_direct_gap_slope_with_log_volume_eV": 0.93, "hydrostatic_bulk_modulus_GPa": 47.1}, "structure": {"cell": {"a": 7.112, "b": 4.268, "c": 8.942, "beta": 108.22}, "sites": [["Ba", "2e", 0.1951, 0.25, 0.3864], ["Ba", "2e", 0.2118, 0.25, 0.9636], ["Zn", "2e", 0.5296, 0.25, 0.7511], ["Ge", "2e", 0.653, 0.25, 0.2947], ["O", "2e", 0.8272, 0.25, 0.8352]], "relaxed_in": "r²SCAN+rVV10", "starting_structure": "a calculated one from the Alexandria database"}, "ground_state": {"method": "r²SCAN+rVV10", "program": "dft", "energy_above_hull_meV_per_atom": 92, "band_gap_eV": 0.33, "magnetic_order": "none"}, "notes_on_the_results": {"notes": ["With 1% less and more volume (steps of 0.01 in ln V), and the shape and atoms relaxed, the pressure changes by +0.48 and −0.46 GPa, which is a bulk modulus of 47.1 GPa. Each 1% of volume changes a by 0.29%, b by 0.25% and c by 0.50%, and the angles too.", "The r²SCAN+rVV10 gap changes by −2 meV when squeezed and by +1 meV when stretched, so dE/d ln V is 0.13 eV and dE/dP is −2.7 meV per GPa.", "The least direct gap changes by −10 meV when squeezed and by +9 meV when stretched, so its dE/d ln V is 0.93 eV and its dE/dP is −19.6 meV per GPa.", "A slope of under 1 eV in the volume is within the method's error, so even its sign is unsure."]}, "run_times": {"this_property": ["r²SCAN+rVV10 relaxation in a fixed cell, 9 runs (10 atoms, 144 k-points): from 5 s (1 step) to 37 s (4 steps) on 16 vCPUs, summing to 2.3 min.", "r²SCAN+rVV10 single point with band energies, 3 runs (10 atoms, 96 k-points, bands at 49 k-points): 7 to 9 s each on 16 vCPUs (AMD EPYC), summing to 24 s.", "Together these used 43 vCPU-minutes."]}}